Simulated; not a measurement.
{"formula": "Mo2MnB2", "space_group": "P4/mbm", "property": "Bader charges", "method": {"name": "r²SCAN, with Bader's analysis of the density", "program": "our DFT code", "known_error": "In our tests on over 100 crystals, our DFT code's and VASP's mean charges of an element differed by 0.01 e in the median, and by about 0.3 e at most, in perchlorates, where our DFT code's match a calculation with all the electrons."}, "notes": ["A Bader charge is not an oxidation state: in a salt it's usually smaller, and in an alloy it also counts how the atoms share the space.", "Our own script averages the atoms' charges, and gives any maximum of the density on a bond between two like atoms of a non-metal or metalloid to those atoms.", "Electrons between the atoms, as in an electride, count as an atom's unless the density has a maximum there.", "The remaining notes are on the crystal's structure and ground state.", "r²SCAN can give a metal moments that are too large, or that the real one lacks, and can choose the wrong order."], "caution": "The crystal's structure or ground state is in some doubt; see the notes after the results.", "structure": {"cell": {"a": 5.81, "c": 3.158}, "sites": [["Mo", "4g", 0.1775, 0.6775, 0], ["Mn", "2b", 0, 0, 0.5], ["B", "4h", 0.3878, 0.8878, 0.5]], "relaxed_in": "r²SCAN", "starting_structure": "a calculated one from the Materials Project"}, "values": {"mean_charges_e": {"Mo": 0.69, "Mn": 0.46, "B": -0.92}, "mean_basin_volumes_Å3": {"Mo": 12.8, "Mn": 10.0, "B": 8.8}}, "ground_state": {"method": "r²SCAN", "program": "our DFT code", "energy_above_hull_meV_per_atom": 0, "magnetic_order": "antiferromagnetic"}, "notes_on_the_results": {"notes": ["The remaining notes are on the crystal's structure and ground state.", "Learned potentials relaxed some other structures of this formula and put them higher, and DFT didn't calculate them, so one may still be lower.", "In its magnetic order, a distortion strains the crystal by up to 0.2%, which is averaged out in the structure that is given."]}, "run_times": {"this_property": ["Our DFT code, r²SCAN single point with Bader charges (20 atoms, 400 k-points, spin-polarised): 36 s on 16 vCPUs (AMD EPYC)."]}}